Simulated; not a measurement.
{"formula": "Tl2MnZr2S6", "space_group": "C2/m", "property": "relaxed structure and formation energy", "method": {"name": "r²SCAN+rVV10", "program": "our DFT code"}, "notes": ["A learned potential took the relaxation's first steps, and DFT finished it. No distortion of lower symmetry was looked for, except any that an order of spins or orbitals brings, so the crystal may be unstable against one.", "The values with spin–orbit coupling rest on a further run, with no atom moved and the spins started along c. All the others leave it out. In our tests on six compounds, our DFT code and VASP differed by 0.01 eV per atom on average in the coupling's effect on the formation energy.", "The hull is built from a list of measured and predicted phases of these elements, in the same method. Most of those were relaxed by a learned potential and then loosely by DFT, which in a few left the potential's cell as it was.", "In our tests the cohesive energies of 22 transition metals missed by 0.4 eV per atom on average, and a compound carries its elements' errors in proportion.", "Without spin–orbit coupling, which lowers free atoms of Tl, Pb, Bi and Po, the cohesive energy is too high.", "A label such as S1 counts that element's sites, in the structure's order.", "Our list of phases has no other structure of this formula, so none was compared.", "Its gap is called direct or indirect in the zone of the magnetic cell, which is twice as large as the crystal's primitive cell and folds its bands.", "Without a U, the gap in r²SCAN+rVV10 of a compound with moments on an open d shell can be several times too narrow.", "r²SCAN+rVV10 can choose the wrong magnetic order, or give one to a crystal that really has none."], "structure": {"cell": {"a": 6.421, "b": 11.115, "c": 7.802, "beta": 105.65}, "sites": [["Tl", "4g", 0, 0.1653, 0], ["Mn", "2c", 0, 0, 0.5], ["Zr", "4h", 0, 0.3331, 0.5], ["S", "4i", 0.274, 0, 0.3095], ["S", "8j", 0.2324, 0.1684, 0.6921]], "relaxed_in": "r²SCAN+rVV10", "before_relaxation": {"source": "a calculated one from the Alexandria database", "space_group": "C2/m", "cell": {"a": 6.443, "b": 11.208, "c": 7.921, "beta": 105.74}, "sites": [["Tl", "4g", 0, 0.166, 0], ["Mn", "2c", 0, 0, 0.5], ["Zr", "4h", 0, 0.333, 0.5], ["S", "4i", 0.2693, 0, 0.3132], ["S", "8j", 0.2314, 0.168, 0.6902]]}}, "values": {"formation_energy_eV_per_atom": -1.331, "energy_above_hull_meV_per_atom": 2, "cohesive_energy_eV_per_atom": 4.84, "band_gap_eV": 1.17, "gap_is_direct": false, "least_direct_gap_eV": 1.24, "density_g_per_cm3": 5.19, "volume_Å3_per_atom": 24.37, "magnetic_order": "antiferromagnetic", "kind_of_order_is_decided_in_this_method": true, "net_moment_μB_per_formula_unit": 0.0, "formation_energy_with_spin_orbit_eV_per_atom": -1.302, "band_gap_with_spin_orbit_eV": 1.16, "dimensions_of_bonding": 3, "is_polar": false, "nearest_neighbours_Å": {"Zr–S": 2.57, "Mn–S": 2.59, "Tl–S": 3.15}, "neighbours": {"Tl": "6 S (4 at 3.15 and 2 at 3.16 Å) and 3 Tl (1 at 3.68 and 2 at 3.72 Å)", "Mn": "6 S (2 at 2.59 and 4 at 2.60 Å) [MnS₆ octahedron]", "Zr": "6 S at 2.57 Å [ZrS₆ octahedron]", "S1": "2 Zr at 2.57 Å, 1 Mn at 2.59 Å and 2 Tl at 3.16 Å", "S2": "2 Zr at 2.57 Å, 1 Mn at 2.60 Å and 2 Tl at 3.15 Å"}, "shortest_distances_of_other_pairs_Å": {"Mn–Zr": 3.7, "Zr–Zr": 3.7}, "lowest_mixture_of_other_formulas": [{"formula": "Tl2ZrS3", "space_group": "P2_1/m", "share_of_atoms": 0.545, "formation_energy_eV_per_atom": -1.178, "structure_is_from": "the Materials Project"}, {"formula": "ZrS2", "space_group": "P-3m1", "share_of_atoms": 0.273, "formation_energy_eV_per_atom": -1.796, "structure_is_from": "the Materials Project"}, {"formula": "MnS", "space_group": "F-43m", "share_of_atoms": 0.182, "formation_energy_eV_per_atom": -1.103, "structure_is_from": "the Materials Project"}], "energy_above_that_mixture_meV_per_atom": 2}, "notes_on_the_results": {"notes": ["Through its 6 S, Tl shares edges with 3 Tl, 2 Mn and 4 Zr, and corners with 2 Mn and 4 Zr. Through its 6 S, Mn shares edges with 4 Tl and 6 Zr, and corners with 4 Tl. Through its 6 S, Zr shares edges with 4 Tl, 3 Mn and 3 Zr, and corners with 4 Tl.", "The formation energy is relative to hcp Tl, antiferromagnetic δ-Mn (lower in r²SCAN+rVV10 than its usual form), ω-Zr (lower in r²SCAN+rVV10 than its usual form) and orthorhombic S₈.", "The MnS in the mixture lies 13 meV per atom below its usual form, which is in space group Fm-3m (COD 9008675).", "The relaxed crystal is itself among the listed phases, one from Alexandria."], "on_the_method": {"known_error": "On compounds with a large volume per atom in our tests, it missed measured formation enthalpies by 0.06 eV per atom and volumes by 1.7% on average. Its competing phases and elements may have used any of our builds. Put on one zero, their energies agreed within 0.13 meV per atom in nine of ten, but about one magnetic run in fifty ended in another state."}}, "run_times": {"relaxation_and_ground_state": ["The learned potential PET-OMat, first guess at the structure, which DFT may not use (11 atoms): 10 s on 4 vCPUs (AMD EPYC).", "Our DFT code, r²SCAN+rVV10 single point, 5 runs (11 atoms, spin-polarised): from 12 s (36 k-points, light settings) to 17 s (40 k-points) on 4 vCPUs (Intel Xeon), summing to 67 s.", "Our DFT code, r²SCAN+rVV10 single point, 5 runs (22 atoms, spin-polarised, light settings): from 7 s (21 k-points) to 17 s (18 k-points) on 16 vCPUs, summing to 53 s.", "Our DFT code, r²SCAN+rVV10 relaxation, 4 runs (spin-polarised): from 13 s (11 atoms, 40 k-points, 7 steps) to 44 s (22 atoms, 90 k-points, 3 steps) on 16 vCPUs (Intel Xeon), summing to 99 s.", "Our DFT code, r²SCAN+rVV10 relaxation (22 atoms, 90 k-points, spin-polarised, 3 steps): 3.4 min on 32 vCPUs (Intel Xeon).", "Our DFT code, r²SCAN+rVV10 single point (22 atoms, 90 k-points, spin-polarised): 70 s on 32 vCPUs (Intel Xeon).", "Our DFT code, r²SCAN+rVV10 single point with band energies, 5 runs (22 atoms, spin-polarised): from 13 s (12 k-points, bands at 13 k-points) to 96 s (90 k-points, bands at 111 k-points) on 16 vCPUs (Intel Xeon), summing to 5.2 min.", "Our DFT code, r²SCAN+rVV10+SOC single point with band energies (22 atoms, 12 k-points, bands at 13 k-points): 61 s on 16 vCPUs (Intel Xeon).", "Together these used 4.9 vCPU-hours."]}}